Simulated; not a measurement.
{"formula": "Sc6Fe5Al7", "space_group": "P6_3/mcm", "property": "electric field gradients and quadrupole couplings", "method": {"name": "r²SCAN", "program": "dft", "known_error": "In our tests on 74 crystals, none a known magnet or with a U, 83 quadrupole couplings lay typically 10% from the measured ones, but small ones can be far off, and in four salts with nearly degenerate d orbitals Fe's Mössbauer splittings were mostly 1.6 to 3 times too large."}, "notes": ["The gradients are for atoms at rest. Vzz is the tensor's principal value of largest size. A coupling is the size of eQVzz/h, for the isotope's tabulated quadrupole moment Q (Stone, IAEA, INDC(NDS)-0833, 2021). A site's number counts its element's sites in the structure's order.", "The remaining notes are on the crystal's structure and ground state.", "r²SCAN can give a metal moments that are too large, or that the real one lacks, and can choose the wrong order."], "caution": "Some of these results are doubtful; see the notes after them.", "values": {"sites": {"Sc": {"Vzz_1e21_V_per_m2": 1.26, "asymmetry": 0.16, "isotope": "45Sc", "quadrupole_coupling_size_MHz": 6.73, "highest_NQR_line_MHz": 1.44}, "Fe1": {"Vzz_1e21_V_per_m2": -1.3, "asymmetry": 0.0}, "Fe2": {"Vzz_1e21_V_per_m2": -3.54, "asymmetry": 0.06}, "Al1": {"Vzz_1e21_V_per_m2": -2.29, "asymmetry": 0.0, "Vzz_axis": "along c", "isotope": "27Al", "quadrupole_coupling_size_MHz": 8.11, "highest_NQR_line_MHz": 2.43}, "Al2": {"Vzz_1e21_V_per_m2": 1.19, "asymmetry": 0.72, "Vzz_axis": "at right angles to c", "isotope": "27Al", "quadrupole_coupling_size_MHz": 4.22, "highest_NQR_line_MHz": 1.17}}}, "structure": {"cell": {"a": 9.017, "c": 8.444}, "sites": [["Sc", "12k", 0.3315, 0, 0.0583], ["Fe", "4d", "1/3", "2/3", 0], ["Fe", "6g", 0.8454, 0, 0.25], ["Al", "2b", 0, 0, 0], ["Al", "12j", 0.1684, 0.6786, 0.25]], "relaxed_in": "r²SCAN", "starting_structure": "a guess, made by putting other elements into another crystal's structure, and relaxing or resizing it with learned potentials"}, "ground_state": {"method": "r²SCAN", "program": "dft", "energy_above_hull_meV_per_atom": 0, "magnetic_order": "antiferromagnetic"}, "notes_on_the_results": {"notes": ["By Löwdin's projections, Al1's p orbital along the axis of Vzz holds 0.99 electrons, and the two across it 0.96 each on average; Al2's p orbital along the axis of Vzz holds 0.82 electrons, and the two across it 0.96 each on average. These counts move charge from anions to cations, so they compare only between sites with like neighbours, and to about 0.03 electron. In our tests an imbalance of under 0.2 electron followed the gradient poorly.", "At Sc, Fe1 and Fe2, a coarser mesh of k-points may change the gradient by up to a quarter, or by 0.04 × 10²¹ V/m² where it is small.", "The gradients are those of the magnetic state, whose order, uneven filling of the orbitals or slight distortion can give a site a gradient or an asymmetry that the structure's symmetry forbids. Where it makes a site's atoms differ, the largest is given. Vzz runs from +1.03 to +1.26 at Sc. An NQR line leaves out the hyperfine field of that order, which would split it.", "The remaining notes are on the crystal's structure and ground state.", "In its magnetic order, a distortion shifts atoms by up to 0.02 Å, which is averaged out in the structure that is given."]}, "run_times": {"this_property": ["r²SCAN single point with electric field gradients, 2 runs (36 atoms, spin-polarised): 4.2 min (5×5×5 k-mesh) and 6.4 min (6×6×6 k-mesh) on 16 vCPUs (Intel Xeon).", "r²SCAN single point (36 atoms, 6×6×6 k-mesh, spin-polarised): 6.7 min on 16 vCPUs (Intel Xeon).", "Together these used 4.6 vCPU-hours."]}}